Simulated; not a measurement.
{"formula": "CaScSn", "space_group": "P4/nmm", "property": "Bader charges", "method": {"name": "r²SCAN, with Bader's analysis of the density", "program": "our DFT code", "known_error": "In our tests on over 100 crystals, our DFT code's and VASP's mean charges of an element differed by 0.01 e in the median, and by about 0.3 e at most, in perchlorates, where our DFT code's match a calculation with all the electrons."}, "notes": ["A Bader charge is not an oxidation state: in a salt it's usually smaller, and in an alloy it also counts how the atoms share the space.", "Our own script averages the atoms' charges, and gives any maximum of the density on a bond between two like atoms of a non-metal or metalloid to those atoms.", "Electrons between the atoms, as in an electride, count as an atom's unless the density has a maximum there.", "The values leave out spin–orbit coupling.", "The remaining notes are on the crystal's structure and ground state.", "r²SCAN can give a metal moments that are too large, or that the real one lacks, and can choose the wrong order."], "values": {"mean_charges_e": {"Ca": 1.36, "Sc": 1.23, "Sn": -2.59}, "mean_basin_volumes_Å3": {"Ca": 16.8, "Sc": 15.4, "Sn": 53.8}}, "structure": {"origin_choice": 2, "cell": {"a": 4.634, "c": 8.002}, "sites": [["Ca", "2c", 0.25, 0.25, 0.3487], ["Sc", "2a", 0.75, 0.25, 0], ["Sn", "2c", 0.25, 0.25, 0.7594]], "relaxed_in": "r²SCAN", "starting_structure": "a calculated one from the Alexandria database"}, "ground_state": {"method": "r²SCAN", "program": "our DFT code", "energy_above_hull_meV_per_atom": 12, "magnetic_order": "ferromagnetic"}, "run_times": {"this_property": ["Our DFT code, r²SCAN single point with Bader charges (6 atoms, 512 k-points, spin-polarised): 42 s on 4 vCPUs (AMD EPYC)."]}}